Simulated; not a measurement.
{"formula": "C10H6CaN4O4", "space_group": "I4_1/amd", "property": "electronic permittivity and Born charges", "method": {"name": "HSE06 perturbation theory, with the ions held, on the structure from r²SCAN+rVV10", "program": "dft", "known_error": "In our tests of HSE06 on 19 crystals without moments, the electronic permittivity was typically 2% from the measured one, and at worst 35% too low, but no tested crystal was molecular or hydrogen-bonded."}, "notes": ["The indices and the reflectance, at normal incidence, hold well below the gap and above the vibrations, and the polarisability is by Clausius and Mossotti's relation. A single permittivity is a mean over directions, and the single index and the reflectance follow from the mean electronic permittivity. The principal indices are listed lowest first, and the birefringence is their spread.", "Tensors have x along a and y in the plane of a and b, and a Born tensor is that of the atom at its site's listed position, with a row for each direction of the field. An element's sites are numbered in the structure's order.", "The structure's stability wasn't tested in HSE06.", "The remaining notes are on the crystal's structure and ground state.", "The gap in r²SCAN+rVV10 is typically 20 to 30% too narrow, by our tests."], "values": {"electronic_permittivity": 2.63, "refractive_index": 1.62, "principal_refractive_indices": [1.565, 1.565, 1.726], "birefringence": 0.161, "reflectance_below_the_gap": 0.056, "electronic_polarisability_Å3_per_formula_unit": 22.5, "electronic_permittivity_tensor": [[2.45, 0, 0], [0, 2.45, 0], [0, 0, 2.98]], "born_charges_e": [{"site": "Ca", "mean": 2.65, "tensor": [[2.99, 0, 0], [0, 2.99, 0], [0, 0, 1.99]]}, {"site": "C1", "mean": 1.78, "tensor": [[0.24, 0, 0], [0, 2.82, 0], [0, 0, 2.27]]}, {"site": "C2", "mean": 0.4, "tensor": [[0.27, 0, 0], [0, 0.51, 0], [0, 0, 0.43]]}, {"site": "C3", "mean": -0.28, "tensor": [[-0.11, 0, 0], [0, -0.72, 0], [0, 0, -0.02]]}, {"site": "C4", "mean": 0.37, "tensor": [[0.16, 0, 0], [0, 0.55, 0.16], [0, -0.13, 0.38]]}, {"site": "O", "mean": -1.5, "tensor": [[-0.79, 0, 0], [0, -2.24, -0.46], [0, -0.28, -1.46]]}, {"site": "N", "mean": -0.7, "tensor": [[-0.38, 0, 0], [0, -0.76, -0.05], [0, 0.12, -0.97]]}, {"site": "H1", "mean": 0.09, "tensor": [[0.18, 0, 0], [0, 0.13, 0], [0, 0, -0.05]]}, {"site": "H2", "mean": 0.18, "tensor": [[0.11, 0, 0], [0, 0.2, -0.11], [0, -0.05, 0.24]]}]}, "structure": {"origin_choice": 2, "cell": {"a": 6.495, "c": 25.402}, "sites": [["Ca", "4a", 0, 0.75, 0.125], ["C", "8e", 0, 0.25, 0.1081], ["C", "8e", 0, 0.25, 0.168], ["C", "8e", 0, 0.25, 0.2727], ["C", "16h", 0, 0.0676, 0.2444], ["O", "16h", 0, 0.0782, 0.0857], ["N", "16h", 0, 0.0668, 0.1917], ["H", "8e", 0, 0.25, 0.3153], ["H", "16h", 0, 0.0802, 0.7358]], "relaxed_in": "r²SCAN+rVV10", "starting_structure": "a measured one from the Crystallography Open Database"}, "ground_state": {"method": "r²SCAN+rVV10", "program": "dft", "energy_above_hull_meV_per_atom": 218, "magnetic_order": "none"}, "run_times": {"this_property": ["HSE06 single point (50 atoms, 9 k-points): 15 s on 16 vCPUs (AMD EPYC).", "HSE06 DFPT permittivity and Born charges with their ground state (50 atoms, 9 k-points, further k-points of its own for the field's response): 60 s on 32 vCPUs (AMD EPYC).", "Together these used 36 vCPU-minutes."]}}